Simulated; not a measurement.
{"series": "Ir(C2H5)F5* + H* → IrF5* + C2H6*, on the clean faces of conductors", "what_changes": "the face", "about": "These values are gathered from the members' own records, and the series may have further members that aren't given here. A pair of members is compared in the methods that have both. The methods disagree on it if two put it in opposite orders, each by more than any stated margin, and it's otherwise too close to tell if one is within that margin. Signs are counted likewise. A percentage is null where the mean size is within the margin. Agreement between methods doesn't show that they're right.", "quantities": [{"quantity": "the reaction's energy, in eV", "methods_and_checks": ["Plane-wave PAW DFT. rev-vdW-DF2 made the structures and vibrations, from starts that learned potentials proposed, and r²SCAN+rVV10, optB88-vdW and RPBE are single points on those structures. optB88-vdW is close kin to rev-vdW-DF2, so their agreement shows little, and RPBE has no dispersion, so it binds large fragments too weakly. A star marks what is adsorbed. Each fragment is alone in its cell on a clean face, where a film that grows is crowded and rough. Energies are electronic, with no zero-point energy unless they say so. Against 9 binding energies of H, O and small molecules on Ru, Rh and Ir, derived from measurements, the mean absolute error was 0.33 eV (29% of the mean size) in rev-vdW-DF2, 0.49 (43%) in r²SCAN+rVV10, 0.33 (29%) in optB88-vdW and 0.29 (25%) in RPBE. In rev-vdW-DF2, all of them were too strong. RPBE's error is mostly that of NH₃ and two alkanes, which it binds too weakly or not at all. In rev-vdW-DF2, 7 differences between them of over 0.2 eV (0.61 on average) were 25% off, and 100% had the right sign. So rev-vdW-DF2 missed our pass mark (0.2 eV and 25%, with differences under 50% off and 85% right in sign). Trends between faces are barely tested. No measured case had a halogen, a precursor or a large ligand, or was on Mo or a compound. In all 26 whole reactions that were checked against tabulated enthalpies (of metal halides, carbonyls and RuO₄), all four methods put the way from the gaseous precursor to the film too far uphill, by a mean 1.6 to 1.9 eV a molecule (47% to 57% of the mean size). Their spread doesn't show this error, and how it's shared among the steps is unknown."], "members": [{"member": "Ir(111)", "rev-vdW-DF2": -0.16, "r²SCAN+rVV10": -0.08, "optB88-vdW": -0.11, "RPBE": 0.05}, {"member": "IrAl(110)", "rev-vdW-DF2": -1.08, "r²SCAN+rVV10": -0.83, "optB88-vdW": -1.17, "RPBE": -1.0}]}, {"quantity": "the barrier, as the rise from the reactants to the highest of them, the top and the products, in eV"}]}